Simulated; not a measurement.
{"formula": "AlV4S8", "space_group": "F-43m", "property": "relaxed structure and ground state", "method": {"name": "optB88-vdW", "program": "VASP 6.6.1", "in_general": "The crystal is relaxed with density functional theory in VASP, a plane-wave PAW code, using optB88-vdW, a nonlocal van der Waals functional, with spin. DFT starts from a learned potential's guess (PET-MAD or PET-OMat) where that lies near the starting structure, and from the starting structure too where the guess goes far. A few collinear magnetic orders are tried wherever a moment survives, and the relaxation keeps the starting symmetry unless such an order lowers it. All this is at 0 K, for perfectly ordered crystals, without zero-point energy, spin–orbit coupling or a Hubbard U. VASP gives the energies, forces and stresses, and our own optimiser moves the atoms and the cell, with the stress corrected for the finite cutoff.", "caveats": ["This functional's exchange is a GGA's, which makes a magnetic insulator's gap far too narrow, or closes it. In our test rev-vdW-DF2 gave NiCl₂ 1.0 eV, where HSE06 gave 4.2.", "The ground state's runs didn't search the filling of the open d or f shell, so a state of lower energy, perhaps with a gap, may have been missed."]}, "notes": ["This functional's exchange is a GGA's, which makes a magnetic insulator's gap far too narrow, or closes it. In our test rev-vdW-DF2 gave NiCl₂ 1.0 eV, where HSE06 gave 4.2."], "values": {"volume_Å3_per_atom": 17.59, "density_g_per_cm3": 3.54, "formation_energy_eV_per_atom": -1.123, "band_gap_eV": 0.0, "magnetic_order": "ferromagnetic", "net_spin_moment_μB_per_formula_unit": 5.0, "largest_atomic_spin_moment_μB": 1.08}, "structure": {"cell": {"a": 9.706}, "sites": [["Al", "4a", 0, 0, 0], ["V", "16e", 0.3937, 0.3937, 0.3937], ["S", "16e", 0.135, 0.135, 0.135], ["S", "16e", 0.6292, 0.6292, 0.6292]], "relaxed_in": "optB88-vdW", "starting_structure": "a calculated one from the Materials Project", "before_relaxation": {"space_group": "F-43m", "cell": {"a": 9.713}, "sites": [["Al", "4a", 0, 0, 0], ["V", "16e", 0.3944, 0.3944, 0.3944], ["S", "16e", 0.1354, 0.1354, 0.1354], ["S", "16e", 0.6293, 0.6293, 0.6293]]}}, "notes_on_the_results": {"notes": ["Relaxed AlV₄S₈: space group F-43m, 13 atoms in the primitive cell, 17.59 Å³ per atom, 3.54 g/cm³", "Neighbours: Al has 4 S at 2.27 Å [AlS₄ tetrahedron]. V has 6 S (3 at 2.31 and 3 at 2.54 Å) and 3 V at 2.92 Å [VS₆ octahedron, uneven bonds, angles 77 to 100°]. S1 has 1 Al at 2.27 Å and 3 V at 2.54 Å. S2 has 3 V at 2.31 Å.", "Formation energy: −1.123 eV per atom, from fcc Al (space group Fm-3m), bcc V (space group Im-3m) and orthorhombic S₈ (space group Fddd).", "Magnetism: ferromagnetic, with a net moment of 5.00 μB per formula unit (μ₀M = 0.255 T). The moments within atomic spheres, whose radii are about 0.4 of each atom's shortest bond and so grow with it, are V 1.08, S2 −0.04 μB.", "This is the lowest state found from seven collinear starts. On the structure relaxed from parallel spins, rougher runs with fewer k-points give the states these energies in meV per V, by the share of V–V pairs that are opposed: parallel, 0; none at 2.92 Å, half at 3.94 Å and half at 5.97 Å, +10.1; none at 2.92 Å, 2/3 at 3.94 Å and 2/3 at 5.97 Å, +12.4; 2/3 at 2.92 Å, 2/3 at 3.94 Å and 1/3 at 5.97 Å (0.7 μB on V), +32. The list leaves out further states, from +33 up.", "The V ions lie on a symmetry axis with their d level partly filled, and no run started from a Jahn–Teller distortion that alternates from ion to ion. So optB88-vdW could have missed a gap that needs such a distortion, or an order of the orbitals or charges.", "Band gap (optB88-vdW): none, so it is a metal. The density of states at the Fermi level, averaged over about 0.1 eV, is 0.28 per eV per atom. Its spin polarisation is 99%, in favour of the minority spin. It is a half-metal: the majority spin has a gap of 0.90 eV, with the Fermi level 0.20 eV above the gap's lower edge."]}, "run_times": {"this_calculation": ["VASP, optB88-vdW single point, 10 runs (13 atoms): from 57 s (5×5×5 k-mesh, light settings) to 4.6 min (6×6×6 k-mesh, spin-polarised) on 16 vCPUs, summing to 19 min.", "VASP, optB88-vdW single point, 5 runs (26 atoms, spin-polarised): from 3.5 min (64 k-points, light settings) to 12 min (108 k-points) on 32 vCPUs, summing to 30 min.", "The learned potential PET-OMat, finite-difference Hessian to precondition DFT's relaxation, 5 runs: from 8 s (13 atoms) to 12 s (26 atoms) on 4 vCPUs (Intel Xeon), summing to 49 s.", "VASP, optB88-vdW relaxation, 3 runs (13 atoms, 5×5×5 k-mesh, 4 steps): from 4.1 min to 6.8 min (spin-polarised) on 16 vCPUs (AMD EPYC), summing to 17 min.", "VASP, optB88-vdW relaxation, 2 runs (26 atoms, 75 k-points, spin-polarised, 4 steps): 20 to 24 min each on 32 vCPUs (AMD EPYC).", "VASP, optB88-vdW single point with band energies, 2 runs (13 atoms, 6×6×6 k-mesh, spin-polarised): 6.2 min (bands at 42 k-points) and 9.3 min (bands at 74 k-points) on 16 vCPUs (Intel Xeon).", "Together these used 53 vCPU-hours."]}}